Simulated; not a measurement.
{"molecule": "GaH3(AsH3)", "what": "The cross section and rate for the ionisation of (arsine)trihydridogallium by electrons, with its polarisability, in the gas", "formula": "H6AsGa", "ligands": {"AsH3": "arsine"}, "about": "Each species is calculated as one molecule in vacuum, in its lowest form found. Molecules are chosen to fill series, and some have never been made.", "series": ["The ions of MH3(AsH3), in the gas", "The ions of Ga(AsH3)X3, in the gas", "The ions of GaH3L (L neutral), in the gas", "The ions of GaHₙ(AsH3), in the gas"], "method": {"structure": "The lowest form found of the neutral, a singlet, from starts that the learned potential OrbMol-v2 proposed. It was relaxed in ωB97X-D3(BJ), in PySCF.", "cross_section": "The binary-encounter-Bethe (BEB) model of Kim and Rudd (Phys. Rev. A 50, 3954), a formula with no fitted constant, on the binding and kinetic energies of Hartree–Fock orbitals from PySCF 2.15.1. Those are in def2-TZVP. The level with the largest share (100%) of the orbital that ωB97X-D3(BJ)'s ion lacks is moved to ωB97M-V's vertical ionisation energy, as is any that lies above that, and the others keep Hartree–Fock's energies, which are often too deep. The rates depend strongly on those levels, so they're rougher than the peak. It's the total over all the ions that a collision gives, but leaves out excitation followed by autoionisation. Orbitals of like energies are listed together. Atoms beyond Ne have that basis uncontracted, and SBKJC core potentials, after Huo and Kim (Chem. Phys. Lett. 319, 576). Ionisation from those cores is left out.", "on_G₀W₀'s_levels": "The same sum, on ωB97X-D3(BJ)'s orbitals in that basis, with their binding energies from PySCF's G₀W₀ (density-fitted, by analytic continuation), and with no level moved. Each estimates a band of the photoelectron spectrum, without spin–orbit coupling, though beyond about 20 eV a real band often breaks up into satellites. Levels that DFT puts deeper than 40 eV only keep DFT's energies, and are marked so. A level's make-up is Löwdin's, in the free atoms' orbitals.", "dipole_and_polarisability": "ωB97M-V without its VV10 term, in PySCF, with all electrons in x2c-TZVPPall and diffuse functions. The polarisability is the electronic part alone, from the dipole in small static fields."}, "checks_against_measurements": ["On 13 measured peak cross sections of main-group molecules (etchants, CO2 and halides of Si, Ga, Ge and Sn), BEB on Hartree–Fock's levels is off by a mean of 1.54 Å² (20.6%), and it misses the limits that were set beforehand (20% in values, 50% in their differences, and 85% of those with the right sign). Its mean signed error is -9.8%, and its largest is 3.71 Å². Its differences between related molecules are 38% off, and 10 of the 11 that are clearly not zero have the right sign. On those 13, BEB on G₀W₀'s levels is off by 22.7%, and misses the limits too. On 7 more (alcohols, oxides of nitrogen and C2H2), which are too few to judge, the two are off by 12.5% and 20.6%, or 16.1% and 19.5% with a rough value for SiMe4.", "The rates, and the cross sections away from the peak, aren't checked.", "On 240 measured photoelectron bands up to 20 eV, of 50 small closed-shell molecules with no metal (matched in order), G₀W₀ is off by a mean of 0.24 eV (1.6%) and at most 1.0 eV, which passes the limit of 3% that was set beforehand. On 58 measured first bands of closed shells, many with heavy atoms, G₀W₀ is off by a mean of 0.15 eV (1.3%) and at most 0.5 eV, which passes the limit of 3% that was set beforehand. Radicals' aren't checked.", "On 16 measured polarisabilities (of hydrides, halides, three metallocenes and OsO4), ωB97M-V is off by a mean of 0.31 Å³ (3.6%), which passes the limit of 6% that was set beforehand, as do its trends. It had no case like this one, so this counts as unchecked."], "vertical_ionisation_energy_eV": {"ωB97M-V": 10.31, "PBE0-D3(BJ)": 10.07, "r²SCAN-D4": 9.98, "B2GP-PLYP-D3(BJ)": 10.23, "CCSD(T)": 10.33}, "Hartree–Fock_orbitals_[binding_eV,kinetic_eV,electrons]": [[11.0, 20.4, 4, "moved to the ionisation energy"], [11.3, 18.6, 2], [14.9, 15.0, 4], [16.3, 14.7, 2], [24.3, 10.5, 2], [31.0, 350.6, 10], [122.2, 166.8, 6], [178.1, 88.6, 2]], "BEB_cross_section_Å²": {"12 eV": 0.624, "15 eV": 1.93, "20 eV": 4.37, "30 eV": 7.32, "50 eV": 9.29, "70 eV": 9.44, "100 eV": 8.88, "200 eV": 6.8, "500 eV": 4.02, "1000 eV": 2.48}, "its_peak": {"eV": 62, "Å²": 9.48}, "BEB_rate_coefficient_for_Maxwellian_electrons_m³_per_s": {"kT = 2 eV": {"value": 3.1e-16, "with_the_methods'_highest_and_lowest_ionisation_energies": [3.1e-16, 3.7e-16]}, "kT = 3 eV": {"value": 2.5e-15, "with_the_methods'_highest_and_lowest_ionisation_energies": [2.5e-15, 2.8e-15]}, "kT = 5 eV": {"value": 1.6e-14, "with_the_methods'_highest_and_lowest_ionisation_energies": [1.6e-14, 1.7e-14]}, "kT = 10 eV": {"value": 7.5e-14, "with_the_methods'_highest_and_lowest_ionisation_energies": [7.5e-14, 7.9e-14]}}, "on_G₀W₀'s_levels": {"G₀W₀_levels_[binding_eV,kinetic_eV,electrons,make-up]": [[10.5, 22.5, 4, "62% H 1s, 34% Ga 4p"], [11.0, 20.3, 2, "50% As 4p, 23% H 1s"], [14.3, 15.1, 4, "51% H 1s, 45% As 4p"], [15.3, 15.9, 2, "46% Ga 4s, 38% H 1s"], [21.9, 13.9, 2, "59% As 4s, 33% H 1s"], [25.2, 351.2, 10, "99% Ga 3d"], [104.4, 165.7, 6, "100% Ga 3p", "DFT's"], [155.2, 87.9, 2, "99% Ga 3s", "DFT's"]], "BEB_cross_section_Å²": {"12 eV": 0.565, "15 eV": 1.89, "20 eV": 4.43, "30 eV": 7.55, "50 eV": 9.64, "70 eV": 9.82, "100 eV": 9.26, "200 eV": 7.17, "500 eV": 4.28, "1000 eV": 2.66}, "its_peak": {"eV": 64, "Å²": 9.85}, "BEB_rate_coefficient_for_Maxwellian_electrons_m³_per_s": {"kT = 2 eV": 3e-16, "kT = 3 eV": 2.5e-15, "kT = 5 eV": 1.6e-14, "kT = 10 eV": 7.7e-14}, "agreement": "Its first level, at 10.49 eV, is 1% above ωB97M-V's vertical ionisation energy without its spin–orbit shift. Its peak is 4% above that on Hartree–Fock's levels, and its rate at kT = 3 eV is 2% below theirs."}, "in_ωB97M-V": {"dipole_moment_D": 3.45, "mean_polarisability_Å³": 10.5}, "atoms_in_ωB97X-D3(BJ)_Å": "Ga 0.000 0.000 0.000; H 0.221 -1.553 -0.114; H 1.178 0.893 0.538; H -1.115 0.671 -0.884; As -1.369 -0.055 2.217; H -2.666 -0.813 2.272; H -1.866 1.231 2.818; H -0.751 -0.628 3.461", "run_times": ["ωB97X-D3(BJ) relaxations of a neutral species, with its vibrations, and its single points in four functionals and with spin–orbit coupling, and its ions at that structure, its Hartree–Fock orbitals and its dipole in small fields, in PySCF (8 atoms): 289 s on 4 vCPUs (AMD EPYC).", "ωB97X-D3(BJ) single points of a neutral and its cation, with the neutral's Hartree–Fock orbitals and G0W0 levels, in PySCF (8 atoms): 44 s on 4 vCPUs (AMD EPYC)."]}